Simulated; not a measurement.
{"formula": "Zr5Pt3", "space_group": "P6_3/mcm", "property": "orbital make-up of the electronic states", "method": {"name": "r²SCAN, with Löwdin's projections of the states", "program": "our DFT code", "known_error": "In our tests on 61 crystals, our DFT code and VASP agreed within 0.05 eV on a centre and 1 point on a share nine times in ten, but another choice of orbitals often changes a share by 10 to 60% of itself, and typically moves a centre by 0.1 eV, or by 0.3 for an early metal's d and 0.7 for a metal's p."}, "notes": ["Our DFT code projects the states on free atoms' orbitals, made orthogonal by Löwdin's method, and our own script averages over energy, so counts and shares are approximate.", "A shell's centre is the mean energy of the middle 80% of its filled states, over all its element's atoms, and its marks are the means around their 10% and 90% points. Its count includes its share of the bonds, so a formally empty shell has one too.", "Energies are from the Fermi level, and states are counted down to −12 eV, or −17 for Zr 4d. A shell may have gaps between its marks, so its centre is a mean and needn't be a level. Weight in a distant band can pull a mark far out, and the centre too.", "Densities of states are of both spins, and are converged to about 5%, except beside narrow peaks and in dips. Those at the Fermi level are averaged over about 0.1 eV, so beside a steep edge they take in its tail.", "The rest of the states lies in shells that aren't named, such as most elements' outer s, or in no orbital, as between the atoms. Most metals' empty p shells aren't projected on, so their neighbours' counts and shares take in part of that weight.", "These states are calculated without spin–orbit coupling, which would split Pt 5d."], "values": {"filled_shells": {"Zr 4d": {"electrons_per_atom": 3.0, "centre_eV": -2.16, "lower_mark_eV": -5.0, "upper_mark_eV": -0.3}, "Pt 5d": {"electrons_per_atom": 8.8, "centre_eV": -4.09, "lower_mark_eV": -5.0, "upper_mark_eV": -2.8}}, "states_at_the_fermi_level_per_eV_per_atom": 0.97, "mean_states_per_eV_per_atom_in_ranges_from_the_fermi_level": {"−1.5 to 0 eV": 0.83, "−0.3 to 0 eV": 1.03, "0 to 0.3 eV": 0.83, "0 to 1.5 eV": 1.01}, "shares_at_the_fermi_level_percent": {"Zr 4d": 70, "Pt 5d": 10, "the rest": 20}, "states_at_the_fermi_level_per_eV_per_atom_of_its_element": {"Zr 4d": 1.09, "Pt 5d": 0.27}}, "structure": {"cell": {"a": 8.274, "c": 5.371}, "sites": [["Zr", "4d", "1/3", "2/3", 0], ["Zr", "6g", 0.2468, 0, 0.25], ["Pt", "6g", 0.6039, 0, 0.25]], "relaxed_in": "r²SCAN", "starting_structure": "a calculated one from the Materials Project"}, "ground_state": {"method": "r²SCAN", "program": "our DFT code", "energy_above_hull_meV_per_atom": 16, "magnetic_order": "none"}, "notes_on_the_results": {"notes": ["Within 1.5 eV of the Fermi level the density of states, per eV and atom and averaged over about 0.1 eV, is highest (1.29) at +0.90 eV. It stays above half of that from −0.88 to +1.48 eV. Within 1.5 eV of the Fermi level it is lowest (0.61) at −1.30 eV."]}, "run_times": {"this_property": ["Our DFT code, r²SCAN single point with density of states (16 atoms, 175 k-points, 972-point k-mesh for the density of states): 26 s on 16 vCPUs (AMD EPYC)."]}}